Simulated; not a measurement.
{"formula": "CsCdInF6", "space_group": "Imma", "property": "orbital make-up of the electronic states", "method": {"name": "r²SCAN, with Löwdin's projections of the states", "program": "our DFT code", "known_error": "In our tests on 61 crystals, our DFT code and VASP agreed within 0.05 eV on a centre and 1 point on a share nine times in ten, but another choice of orbitals often changes a share by 10 to 60% of itself, and typically moves a centre by 0.1 eV, or by 0.3 for an early metal's d and 0.7 for a metal's p."}, "notes": ["Our DFT code projects the states on free atoms' orbitals, made orthogonal by Löwdin's method, and our own script averages over energy, so counts and shares are approximate.", "A shell's centre is the mean energy of the middle 80% of its filled states, over all its element's atoms, and its marks are the means around their 10% and 90% points. Its count includes its share of the bonds, so a formally empty shell has one too.", "What a shell has below the lowest energy that is counted, as in the 2s bands of N, O and F, is left out, so its count can be short.", "In our tests against measurement (in arXiv:1505.05245 and arXiv:2007.11150), r²SCAN put the d states of Zn and Cd 1.6 to 3.2 eV too high.", "Energies are from the valence-band top, and states are counted down to −12 eV, or −17 for Cs 5p, Cd 4d and In 5s. A shell may have gaps between its marks, so its centre is a mean and needn't be a level. Weight in a distant band can pull a mark far out, and the centre too.", "The shares of the highest filled and the lowest empty state are means over any states that are degenerate with them. Those within 0.3 eV can differ, since a flatter band nearby can outweigh that state.", "The empty d shell of Cs isn't projected on, so the other atoms' shares take in part of that weight.", "These states are calculated without spin–orbit coupling, which would split Cs 5p and In 5p.", "The remaining notes are on the crystal's structure and ground state.", "The gap of a halide in r²SCAN is typically 25 to 35% too narrow, by our tests."], "caution": "Some of these results are doubtful; see the notes after them.", "values": {"filled_shells": {"Cs 5p": {"electrons_per_atom": 6.0, "centre_eV": -5.68, "lower_mark_eV": -5.8, "upper_mark_eV": -5.4}, "Cd 4d": {"electrons_per_atom": 9.9, "centre_eV": -4.89, "lower_mark_eV": -5.6, "upper_mark_eV": -2.2}, "In 5s": {"electrons_per_atom": 0.4, "centre_eV": -5.1, "lower_mark_eV": -5.9, "upper_mark_eV": -3.2}, "In 5p": {"electrons_per_atom": 0.5, "centre_eV": -3.4, "lower_mark_eV": -5.3, "upper_mark_eV": -2.0}, "F 2p": {"electrons_per_atom": 5.7, "centre_eV": -2.18, "lower_mark_eV": -4.4, "upper_mark_eV": -1.0}}, "shares_within_0.3_eV_of_the_valence_band_top_percent": {"F 2p": 75, "Cd 4d": 22, "the rest": 3}, "shares_within_0.3_eV_of_the_conduction_band_bottom_percent": {"In 5s": 25, "F 2p": 8, "In 5p": 1, "the rest": 66}, "shares_of_the_highest_filled_state_percent": {"F 2p": 76, "Cd 4d": 22, "the rest": 2}, "shares_of_the_lowest_empty_state_percent": {"In 5s": 24, "F 2p": 6, "the rest": 70}}, "structure": {"cell": {"a": 7.764, "b": 8.011, "c": 11.173}, "sites": [["Cs", "4e", 0, 0.25, 0.6111], ["Cd", "4c", 0.25, 0.25, 0.25], ["In", "4a", 0, 0, 0], ["F", "4e", 0, 0.25, 0.3376], ["F", "4e", 0, 0.25, 0.9447], ["F", "16j", 0.1917, 0.0391, 0.1241]], "relaxed_in": "r²SCAN", "starting_structure": "a calculated one from the Alexandria database"}, "ground_state": {"method": "r²SCAN", "program": "our DFT code", "energy_above_hull_meV_per_atom": 26, "magnetic_order": "none"}, "notes_on_the_results": {"notes": ["The highest energy at which Cs 5p holds most of the states is −5.57 eV, with no empty range between that and the next filled states.", "The rest of the states lies in shells that aren't named, such as most elements' outer s, or in no orbital, as between the atoms. At the conduction-band bottom it is so large that the named shells are a poor description. Most metals' empty p shells aren't projected on, so their neighbours' counts and shares take in part of that weight."]}, "run_times": {"this_property": ["Our DFT code, r²SCAN single point with density of states (18 atoms, 5×5×5 k-mesh, 10×10×10 k-mesh for the density of states): 61 s on 16 vCPUs (Intel Xeon)."]}}